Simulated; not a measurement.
{"formula": "EuCoAs2", "space_group": "Cmcm", "property": "magnetic ground state among collinear orders", "method": {"name": "r²SCAN", "program": "dft", "known_error": "On metals of V to Ni other than oxides and halides in our tests, it told rightly whether a magnet has a net moment or is an antiferromagnet in 82 of 96, made strong magnets' net moments 14% too large on average, and gave moments to 13 of 22 that have no magnetic order. Its competing phases and elements may have used any of our builds. Put on one zero, their energies agreed within 0.13 meV per atom in nine of ten, but about one magnetic run in fifty ended in another state."}, "notes": ["The moments are spins alone, and a site's is that within a sphere whose radius is about 0.4 of its atom's shortest bond.", "r²SCAN puts Eu's filled 4f levels too high, which narrows the gap of a compound of divalent Eu or closes it, and its volume can be 5% too small. r²SCAN puts the magnetic metals Cr, Fe and Co too low in energy beside many of their compounds, so one that has been made can seem unstable, most of all where that element is among its competing phases.", "Plain r²SCAN's moments in the antiferromagnetic metals that we tested were about right where the measured ones are large, but 1 to 2 μB too high where those are about 2 μB or less. Plain r²SCAN also gives moments, small or large, to many metals that have no magnetic order."], "caution": "Some of these results are doubtful; see the notes after them.", "structure": {"cell": {"a": 4.268, "b": 16.061, "c": 4.399}, "sites": [["Eu", "4c", 0, 0.1062, 0.25], ["Co", "4c", 0, 0.3122, 0.25], ["As", "4c", 0, 0.4537, 0.25], ["As", "4c", 0, 0.7477, 0.25]], "relaxed_in": "r²SCAN", "starting_structure": "a calculated one from the Alexandria database"}, "values": {"magnetic_order": "antiferromagnetic", "kind_of_order_is_decided_in_this_method": true, "net_moment_μB_per_formula_unit": 0.0, "site_moments_μB": {"Eu": [6.73, -6.73], "Co": [0.57, -0.57]}, "list_of_orders": [{"order": "spins opposed in half of the Co–Co pairs at 3.63 Å, none at 4.37 Å, all at 6.44 Å and none of the Eu–Eu pairs at 4.04 Å (0.3 μB on Co)", "energy_meV_per_magnetic_atom": -5.1}, {"order": "the ground state's order (spins opposed in half of the Co–Co pairs at 3.63 Å, none at 4.37 Å, none at 6.44 Å and all of the Eu–Eu pairs at 4.04 Å)", "energy_meV_per_magnetic_atom": -3.2}, {"order": "spins opposed in half of the Co–Co pairs at 3.63 Å, all at 4.37 Å, half at 6.44 Å and half of the Eu–Eu pairs at 4.04 Å (0.3 μB on Co)", "energy_meV_per_magnetic_atom": -2.3}, {"order": "parallel spins (0.1 μB on Co)", "energy_meV_per_magnetic_atom": 0}]}, "ground_state": {"method": "r²SCAN", "program": "dft", "energy_above_hull_meV_per_atom": 22}, "notes_on_the_results": {"notes": ["By their coarse meshes of k-points, the list's energies can be several meV off.", "Co spins are opposed in half of the Co–Co pairs at 3.66 Å and in all at 4.27 Å. Eu spins are opposed in all of the Eu–Eu pairs at 4.06 Å and in all at 4.27 Å.", "This is the lowest state found from eight collinear starts. The list's distances and energies, per Eu or Co atom, are from rougher runs with fewer k-points, on the structure relaxed from parallel spins. With the two compared states relaxed and with the full k-points, this state lies 5.3 meV per Eu or Co atom below parallel spins. The order that is lowest in the list ends 0.6 meV per Eu or Co atom above this one. The list leaves out further states, from −1.6 up.", "In its magnetic order, a distortion shifts atoms by up to 0.02 Å, which is averaged out in the structure that is given."]}}